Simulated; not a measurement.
{"formula": "C10H16B2N2O2", "space_group": "C2/c", "property": "effective masses", "method": {"name": "r²SCAN+rVV10 without spin–orbit coupling or phonons, as the bare bands' conductivity masses, averaged over each edge's carriers at 300 K", "program": "The DFT code and BoltzTraP2 26.3.1"}, "notes": ["A carrier's mass is the harmonic mean over directions.", "The distance to the next band is the least at one k-point, among the states within 0.1 eV of the edge.", "Values are capped at 50 mₑ. A heavier mass is only rough, and the interpolation's noise can make it far too light.", "Coordinates of k are in the reciprocal axes of the conventional cell.", "The remaining notes are on the crystal's structure and ground state.", "In a crystal of molecules, the gap in r²SCAN+rVV10 was typically 35 to 45% narrower than by G₀W₀ in our tests."], "values": {"electron_mass_mₑ": 3.5, "electron_masses_by_direction_mₑ": {"along b": 2.2, "along c": 2.7, "along a": "over 50"}, "electron_density_of_states_mass_mₑ": 6.3, "effective_density_of_conduction_states_at_300_K_per_cm3": 4e+20, "conduction_bottom_at": "zone-boundary point k = (0.5, 0.5, 0)", "distance_to_the_next_conduction_band_eV": 0.12, "hole_mass_mₑ": 7.8, "hole_masses_by_direction_mₑ": {"at 6° from c": 3.9, "at 6° from the normal to the bc plane": 15, "along b": 17}, "hole_density_of_states_mass_mₑ": 7.8, "effective_density_of_valence_states_at_300_K_per_cm3": 5.5e+20, "valence_top_at": "Γ", "distance_to_the_next_valence_band_eV": 0.0}, "structure": {"cell": {"a": 11.562, "b": 11.056, "c": 8.661, "beta": 91.4}, "sites": [["C", "8f", 0.0346, 0.0467, 0.1856], ["C", "8f", 0.0361, 0.2657, 0.1856], ["C", "8f", 0.0695, 0.1557, 0.1221], ["C", "8f", 0.1349, 0.3064, 0.7163], ["C", "8f", 0.215, 0.4371, 0.5236], ["H", "8f", 0.0618, 0.0376, 0.6341], ["H", "8f", 0.0845, 0.3062, 0.8206], ["H", "8f", 0.1026, 0.2357, 0.6374], ["H", "8f", 0.1249, 0.158, 0.0228], ["H", "8f", 0.1996, 0.3685, 0.4339], ["H", "8f", 0.2088, 0.4739, 0.9706], ["H", "8f", 0.1971, 0.0762, 0.429], ["H", "8f", 0.2246, 0.2842, 0.7486], ["B", "8f", 0.0555, 0.483, 0.1876], ["O", "8f", 0.0785, 0.3685, 0.1229], ["N", "8f", 0.1307, 0.4244, 0.6439]], "relaxed_in": "r²SCAN+rVV10", "starting_structure": "a measured one from the Crystallography Open Database"}, "ground_state": {"method": "r²SCAN+rVV10", "program": "dft", "energy_above_hull_meV_per_atom": 231, "magnetic_order": "none"}, "notes_on_the_results": {"notes": ["Electrons, whose edge lies at the zone-boundary point k = (0.5, 0.5, 0): 2.17 mₑ along b, 2.67 along c and 51 along a, with a harmonic mean of 3.51. Their density-of-states mass, with all bands and valleys, is 6.32 mₑ. At the edge's own wavevector, the next band lies 0.36 eV higher. Among the states within 0.1 eV of the edge, that vertical distance falls to about 0.12 eV.", "The remaining notes are on the crystal's structure and ground state.", "Its volume ends 6% smaller than in the measured structure from which it began. The calculation leaves out thermal and zero-point expansion."], "on_the_method": {"known_error": "We have no test on crystals of molecules or on bands as narrow as its electrons' and holes', whose masses depend strongly on the functional, and whose real carriers often hop as small polarons."}}, "run_times": {"this_property": ["r²SCAN+rVV10 single point with band energies, 6 runs (64 atoms, 16 k-points): from 17 s (bands at 54 k-points) to 53 s (bands at 320 k-points) on 16 vCPUs (Intel Xeon), summing to 3.8 min.", "BoltzTraP2, band interpolation and Boltzmann transport (64 atoms, 6 bands, 530 irreducible k-points): 13 s on 4 vCPUs (AMD EPYC).", "Together these used 62 vCPU-minutes."]}}